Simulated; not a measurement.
{"material": "amorphous Si₆₂B₃₁Al₇ oxide", "family": "silicate glasses and oxynitrides", "design": {"base": "Si", "second": "B", "second_percent": 31, "third": "Al", "third_percent": 7, "fourth": null, "fourth_percent": 0, "nitrogen": 0}, "nominal_atomic_percent": {"Al": 2.49, "B": 11.03, "O": 64.41, "Si": 22.06}, "method": "One cell of this glass, which learned potentials quenched from the melt and DFT then relaxed. One cell's values scatter about the glass's. Springs kept the hot anions from pairing. So fast a quench leaves more disorder than a real glass has, and the composition may really crystallise or unmix. VASP then calculated the cells in r²SCAN+rVV10 at one k-point, without spin. A learned potential proposes how the ions follow a strain or a field, and directions in which it slides are pinned. That can leave one cell's modulus a fifth too high. The moduli are Voigt's averages, an upper bound. Neighbours are counted within 1.32 times the cation's usual distance to its three nearest anions, and their means are over the cations. The mean bond length averages each kind of bond's median. The formation energy is from the elements' crystals and molecules, with no correction. The electrons' responses are plain r²SCAN's. The spectrum is of independent electrons on a finer mesh, with the empty bands raised by HSE06's shift. Tauc's line is fitted where α is 30,000 to 200,000 per cm, and no gap is given where it ends well below the cells' lowest transitions. The index is at 633 nm, from ε∞ in a finite field, with that spectrum's dispersion.", "check_against_measurements": {"summary": "Against measurements on dense films and bulk glasses of oxides and oxynitrides, this method's mean error, and its root-mean-square error in a change, were: density 1% low and 5% (45 cases); Young's modulus 18% low and 21% (29 cases); index 1% high and 3% (34 cases); dielectric constant κ 3% low and 37% (76 cases); Tauc gap 13% low and 23% (31 cases, and 1 with no value). Over amorphous materials of all sorts, they were 1% high and 2% for 50 bond lengths, and 1% high and 13% for 53 coordination numbers. No formation energy or thermal conductivity was compared.", "properties": {"density": {"bar": "met", "least_change_taken_as_resolved": "12%"}, "Young's modulus": {"bar": "missed, with an error in a change of 21% (23% among films), against a bar of 11% and 64% for predicting no change", "least_change_taken_as_resolved": "26%"}, "refractive index": {"bar": "missed, with an error in a change of 4.1% among films, against a bar of 3.5% and 19% for predicting no change", "least_change_taken_as_resolved": "7%"}, "dielectric constant κ": {"bar": "missed, with an error in a change of 37% (45% among films), against a bar of 15% and 90% for predicting no change", "least_change_taken_as_resolved": "57%"}, "Tauc gap": {"bar": "missed, with an error in a change of 23%, against a bar of 9% and 39% for predicting no change", "least_change_taken_as_resolved": "26%"}, "mean bond length": {"bar": "missed, with an error in a change of 2.7% among films, against a bar of 2% and 22% for predicting no change", "least_change_taken_as_resolved": "4%"}, "mean coordination number": {"bar": "missed, with an error in a change of 13% (15% among films), against a bar of 10% and 69% for predicting no change", "least_change_taken_as_resolved": "17%"}}}, "atoms_in_the_cell": {"Al": 2, "B": 12, "O": 67, "Si": 23}, "density_g_per_cm3": 2.076, "youngs_modulus_gpa": 48.0, "mean_coordination": 3.676, "mean_bond_length_angstrom": 1.558, "formation_energy_ev_per_atom": -2.847, "static_dielectric_constant": 3.574, "refractive_index": 1.455, "tauc_gap_ev": 8.062, "bulk_modulus_gpa": 27.455, "shear_modulus_gpa": 19.857, "electronic_dielectric_constant": 2.094, "hse06_gap_between_levels_at_gamma_ev": 7.013, "failures": [], "structure_from_the_learned_potential": {"cubic_cell_side_angstrom": 11.536, "positions_angstrom": {"Al": [[10.426, 0.266, 8.673], [11.058, 2.583, 10.697]], "B": [[7.381, 10.561, 0.699], [0.229, 8.269, 4.781], [3.732, 7.454, 2.936], [2.02, 4.759, 0.673], [8.214, 2.77, 5.473], [1.129, 7.01, 0.549], [1.294, 7.087, 2.787], [4.115, 2.854, 3.948], [0.615, 1.218, 3.796], [9.67, 7.357, 5.417], [0.666, 10.225, 3.376], [6.454, 2.659, 3.957]], "O": [[9.224, 6.097, 5.696], [0.299, 9.617, 4.541], [6.419, 8.877, 5.427], [4.823, 6.603, 6.576], [9.481, 0.348, 7.256], [3.681, 2.328, 5.111], [1.936, 10.764, 0.145], [1.158, 4.177, 1.589], [7.601, 1.716, 6.09], [10.943, 7.752, 5.748], [7.37, 0.037, 1.629], [1.172, 9.497, 2.334], [4.506, 8.107, 2.014], [8.908, 8.263, 4.745], [2.706, 8.186, 6.413], [7.809, 10.61, 4.038], [10.206, 10.345, 9.545], [1.88, 3.292, 6.716], [6.992, 8.334, 2.944], [4.042, 7.388, 4.25], [6.472, 8.249, 7.919], [0.099, 3.949, 9.876], [8.373, 10.577, 11.327], [1.23, 1.352, 4.983], [3.23, 1.471, 0.593], [0.077, 2.309, 3.145], [0.472, 0.024, 3.173], [2.608, 6.851, 2.448], [0.415, 6.906, 1.754], [10.218, 4.545, 2.7], [4.61, 9.896, 7.076], [0.533, 0.586, 8.389], [10.876, 6.443, 9.813], [3.214, 4.142, 0.479], [0.027, 4.788, 5.655], [2.773, 0.833, 7.049], [7.827, 3.903, 1.547], [1.266, 8.243, 11.532], [8.201, 6.299, 9.733], [7.489, 2.27, 11.092], [1.724, 5.908, 0.001], [7.416, 1.212, 8.66], [2.286, 10.064, 8.27], [0.943, 7.359, 4.059], [7.81, 3.797, 9.025], [9.413, 5.731, 0.399], [5.411, 2.862, 1.101], [6.306, 1.333, 3.645], [9.309, 3.407, 5.957], [2.551, 5.627, 5.682], [10.906, 10.078, 0.53], [0.721, 1.523, 11.268], [7.076, 10.787, 7.052], [5.864, 5.789, 8.781], [5.429, 10.453, 2.961], [9.42, 8.219, 11.036], [7.651, 3.21, 4.313], [10.17, 4.889, 7.865], [6.431, 9.551, 0.715], [10.364, 3.206, 0.775], [6.445, 4.709, 11.036], [1.147, 5.496, 7.97], [9.732, 1.824, 9.719], [2.773, 0.708, 9.696], [5.357, 3.45, 3.936], [4.004, 7.901, 8.669], [3.373, 2.795, 2.808]], "Si": [[3.798, 2.82, 1.233], [6.166, 9.49, 6.896], [2.065, 0.155, 8.343], [9.743, 9.803, 10.955], [9.311, 4.463, 1.348], [2.368, 1.948, 5.97], [10.052, 4.805, 6.258], [5.782, 9.076, 2.138], [7.561, 9.004, 4.311], [11.375, 3.51, 2.16], [6.74, 3.419, 0.424], [0.921, 9.67, 0.719], [9.492, 6.696, 10.609], [7.086, 5.149, 9.609], [11.382, 5.186, 8.906], [3.497, 6.939, 5.711], [8.114, 2.292, 9.599], [2.13, 0.757, 11.181], [6.734, 11.433, 3.117], [5.306, 7.107, 8.044], [1.417, 4.826, 6.506], [3.352, 9.035, 7.659], [7.919, 0.602, 7.226]]}}, "structure_relaxed_by_dft": {"cubic_cell_side_angstrom": 11.5, "positions_angstrom": {"Al": [[10.406, 0.265, 8.632], [11.04, 2.581, 10.661]], "B": [[7.316, 10.563, 0.667], [0.229, 8.245, 4.794], [3.676, 7.43, 2.908], [2.035, 4.747, 0.643], [8.182, 2.761, 5.492], [1.104, 6.979, 0.5], [1.222, 7.041, 2.751], [4.11, 2.888, 3.952], [0.658, 1.22, 3.788], [9.646, 7.337, 5.376], [0.727, 10.183, 3.386], [6.444, 2.671, 3.955]], "O": [[9.188, 6.081, 5.661], [0.39, 9.594, 4.573], [6.452, 8.799, 5.403], [4.795, 6.556, 6.547], [9.437, 0.317, 7.23], [3.673, 2.367, 5.115], [1.922, 10.729, 0.163], [1.178, 4.177, 1.571], [7.548, 1.709, 6.098], [10.894, 7.764, 5.773], [7.304, 0.07, 1.607], [1.172, 9.424, 2.331], [4.44, 8.1, 1.986], [8.917, 8.211, 4.619], [2.649, 8.108, 6.383], [7.767, 10.573, 4.002], [10.198, 10.322, 9.527], [1.871, 3.277, 6.755], [6.941, 8.312, 2.887], [4.008, 7.359, 4.219], [6.442, 8.202, 7.899], [0.095, 3.957, 9.845], [8.325, 10.58, 11.272], [1.23, 1.376, 4.994], [3.25, 1.445, 0.615], [0.117, 2.297, 3.119], [0.572, 0.019, 3.163], [2.55, 6.817, 2.436], [0.369, 6.861, 1.695], [10.22, 4.539, 2.71], [4.574, 9.8, 6.987], [0.547, 0.6, 8.349], [10.864, 6.463, 9.818], [3.223, 4.114, 0.447], [0.016, 4.751, 5.652], [2.804, 0.826, 7.033], [7.817, 3.891, 1.59], [1.229, 8.225, 11.47], [8.184, 6.288, 9.695], [7.511, 2.264, 11.088], [1.737, 5.892, 11.462], [7.395, 1.18, 8.666], [2.273, 10.021, 8.23], [0.824, 7.3, 4.013], [7.808, 3.773, 9.008], [9.377, 5.711, 0.399], [5.416, 2.843, 1.118], [6.266, 1.346, 3.645], [9.257, 3.398, 6.016], [2.534, 5.568, 5.621], [10.849, 10.069, 0.56], [0.75, 1.543, 11.246], [7.014, 10.746, 7.031], [5.842, 5.739, 8.752], [5.381, 10.428, 2.947], [9.368, 8.214, 11.036], [7.658, 3.192, 4.309], [10.135, 4.943, 7.863], [6.357, 9.557, 0.674], [10.344, 3.208, 0.768], [6.456, 4.692, 11.022], [1.159, 5.515, 7.945], [9.728, 1.809, 9.678], [2.782, 0.684, 9.675], [5.357, 3.479, 3.94], [3.969, 7.848, 8.634], [3.372, 2.826, 2.806]], "Si": [[3.804, 2.809, 1.236], [6.144, 9.426, 6.854], [2.075, 0.147, 8.314], [9.697, 9.796, 10.932], [9.293, 4.462, 1.371], [2.375, 1.956, 5.978], [10.008, 4.8, 6.261], [5.723, 9.061, 2.098], [7.553, 8.956, 4.249], [11.369, 3.504, 2.148], [6.748, 3.407, 0.453], [0.899, 9.638, 0.724], [9.46, 6.695, 10.59], [7.077, 5.127, 9.584], [11.362, 5.214, 8.893], [3.471, 6.884, 5.672], [8.108, 2.27, 9.586], [2.143, 0.748, 11.162], [6.686, 11.414, 3.102], [5.279, 7.056, 8.019], [1.409, 4.803, 6.496], [3.313, 8.971, 7.612], [7.873, 0.583, 7.217]]}}, "run_times": ["melt and quench on the learned potential PET-MAD-S 1.6 (with VASP's single points, to correct its pressure), 6 runs (96 to 104 atoms): 6,424 to 7,349 s each on 4 vCPUs (AMD EPYC).", "r²SCAN+rVV10 relaxation in VASP, 6 runs (96 to 104 atoms): 205 to 749 s each on 16 vCPUs (AMD EPYC, Intel Xeon).", "r²SCAN response to a field in VASP, 4 runs (96 to 104 atoms): 765 to 1,989 s each on 16 vCPUs (AMD EPYC, Intel Xeon).", "r²SCAN response to a field in VASP (again, by damped steps, as the Born charges had missed their sum rule), 3 runs (96 to 104 atoms): 1,339 to 2,647 s each on 16 vCPUs (AMD EPYC).", "r²SCAN+rVV10 force constants in VASP, 4 runs (96 to 104 atoms): 417 to 549 s each on 16 vCPUs (AMD EPYC, Intel Xeon).", "r²SCAN+rVV10 elastic constants in VASP, 6 runs (96 to 104 atoms): 578 to 1,846 s each on 16 vCPUs (AMD EPYC, Intel Xeon).", "HSE06 levels in VASP, 4 runs (96 to 104 atoms): 119 to 214 s each on 16 vCPUs (AMD EPYC, Intel Xeon).", "r²SCAN optical spectrum in VASP, 4 runs (96 to 104 atoms): 391 to 707 s each on 16 vCPUs (AMD EPYC, Intel Xeon)."]}